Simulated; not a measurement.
{"formula": "Fe3IrP2", "space_group": "Pmc2_1", "property": "electric field gradients and quadrupole couplings", "method": {"name": "r²SCAN", "program": "dft", "known_error": "These runs use the DFT code's usual PAW data, as the ground state did."}, "notes": ["The gradients are for atoms at rest. Vzz is the tensor's principal value of largest size. A coupling is the size of eQVzz/h, for the isotope's tabulated quadrupole moment Q (Stone, IAEA, INDC(NDS)-0833, 2021). A site's number counts its element's sites in the structure's order.", "Spin–orbit coupling is left out, which can move the gradients at and beside Ir. In our tests it moved some heavy elements' by next to nothing, and Bi's in Bi₂Se₃ by over half.", "The gradients are those of the magnetic state, whose order, uneven filling of the orbitals or slight distortion can give a site a gradient or an asymmetry that the structure's symmetry forbids. Where it makes a site's atoms differ, the largest is given. An NQR line leaves out the hyperfine field of that order, which would split it.", "The remaining notes are on the crystal's structure and ground state.", "r²SCAN puts the magnetic metals Cr, Fe and Co too low in energy beside many of their compounds, so one that has been made can seem unstable, most of all where that element is among its competing phases.", "r²SCAN can give a metal moments that are too large, or that the real one lacks, and can choose the wrong order."], "caution": "Some of these results are doubtful; see the notes after them.", "values": {"sites": {"Fe1": {"Vzz_1e21_V_per_m2": -6.98, "asymmetry": 0.87}, "Fe2": {"Vzz_1e21_V_per_m2": 2.6, "asymmetry": 0.14}, "Fe3": {"Vzz_1e21_V_per_m2": 1.39, "asymmetry": 0.44}, "Ir": {"Vzz_1e21_V_per_m2": 12.8, "asymmetry": 0.25, "Vzz_axis": "at 68° to its shortest bond (to P)", "isotope": "191Ir", "quadrupole_coupling_size_MHz": 253, "highest_NQR_line_MHz": 128}, "P1": {"Vzz_1e21_V_per_m2": -2.54, "asymmetry": 0.17}, "P2": {"Vzz_1e21_V_per_m2": -4.27, "asymmetry": 0.26}}}, "structure": {"cell": {"a": 3.683, "b": 6.557, "c": 5.72}, "sites": [["Fe", "2a", 0, 0.0806, 0], ["Fe", "2a", 0, 0.3178, 0.3916], ["Fe", "2b", 0.5, 0.1851, 0.674], ["Ir", "2b", 0.5, 0.4096, 0.0576], ["P", "2a", 0, 0.3608, 0.772], ["P", "2b", 0.5, 0.122, 0.2986]], "relaxed_in": "r²SCAN", "starting_structure": "a calculated one, made by putting other elements into a structure from the Materials Project or the Crystallography Open Database and relaxing it with the learned potential PET-OMat"}, "ground_state": {"method": "r²SCAN", "program": "dft", "energy_above_hull_meV_per_atom": 129, "magnetic_order": "antiferromagnetic"}, "notes_on_the_results": {"notes": ["By Löwdin's projections in the DFT code, Ir's d orbitals hold 8.12 electrons, and dxy + dx²−y² − (dxz + dyz)/2 − dz² is +0.07, with z along the axis of Vzz. These counts move charge from anions to cations, so they compare only between sites with like neighbours, and to about 0.03 electron. A positive imbalance makes Vzz more positive, but uneven p orbitals, which aren't counted, often outweigh it.", "The gradient at Ir is less sure than the known error says.", "At Fe1, Fe2, Fe3, P1 and P2, a coarser mesh of k-points may change the gradient by up to a quarter, or by 0.04 × 10²¹ V/m² where it is small.", "Where the asymmetry is near 1, Vzz's sign and axis say little."]}, "run_times": {"this_property": ["r²SCAN single point with electric field gradients (24 atoms, 720 k-points, spin-polarised): 5.0 min on 16 vCPUs (Intel Xeon).", "r²SCAN single point with electric field gradients on a coarser k-mesh as a check (24 atoms, 320 k-points, spin-polarised): 1.8 min on 16 vCPUs (Intel Xeon).", "r²SCAN single point (24 atoms, 336 k-points, spin-polarised): 1.8 min on 16 vCPUs (AMD EPYC).", "Together these used 2.3 vCPU-hours."]}}